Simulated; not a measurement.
{"material": "amorphous SiO₂/largely crystalline HfO₂ with an oxide layer of 50% Ca and 50% Y", "family": "dipole layers between amorphous silica and largely crystalline hafnia", "design": {"dopant": "Ca", "codopant": "Y", "share": 50}, "added_cations_1e14_per_cm2": {"Ca": 3.63, "Y": 3.63}, "method": "Learned potentials made this structure. NEP89 quenched the two films, and PET-MAD relaxed them, and then, with every mass set to 25 u, melted the middle of the stack at 5000 K, held it at 3200 K for 4.5 ps, cooled it to 1400 K in 9 ps and then to 100 K, and relaxed it. r²SCAN at 500 eV (PAW, Γ point, dipole correction) then relaxed it for up to 12 steps, towards 0.12 eV/Å. Atoms tagged 0 stayed where the potentials put them, and those tagged 2 moved as one body. The undoped stacks' and crystalline oxides' values were calculated beforehand in the DFT code, with the same PAW files. A threshold shift is the vacuum step of a blank, which is the same stack with a layer of HfO₂, less this stack's.", "check_against_measurements": "This method missed its check: for six elements, differences between mean shifts were 0.32 V off, where 0.25 was allowed and predicting no change gives 0.44. That supports a large change's direction, and not its size. The other quantities are unchecked. No measured shift was compared for Ca. Measured with Y alone, in other stacks: −0.14 V for 0.1 nm of its oxide, and −0.22 V for 0.7 nm (Zheng et al., IEEE Transactions on Electron Devices, 2022).", "limits": "There is no silicon channel, gate metal or fixed charge, and the layer was put at the interface by hand. The potentials have no explicit long-range electrostatics. PET-MAD's energies favour large dipoles more than r²SCAN's do, so it probably exaggerates differences between layers. The slab's free faces can set its gap. The melt's height is fixed by an assumed volume for each oxide, which the added thickness mostly repeats.", "note": "This is one small glass. Its step scatters from glass to glass by 0.6 to 1.2 V, depending on the layer, so only the mean of many is a prediction. A state's shares are as the DFT code divides it among the atoms, and another division would give other shares.", "zero_of_the_shifts": "The blank only adds HfO₂ to HfO₂, which should shift nothing, yet its vacuum step lies 0.26 ± 0.05 V from that of the stack with no layer, for an unknown cause. So the zero of these shifts is unsure by about that much, and those from the blank were mostly more negative than the measured ones.", "threshold_shift_of_all_cells_V": {"mean": -0.735, "standard_error": 0.08, "cells": 128, "mean_from_the_stack_with_no_layer": -0.47}, "r2SCAN": {"vacuum_step_hafnia_less_silica_eV": -1.195, "slab_gap_eV": 4.238, "highest_filled_state_shares": {"O": 0.95, "Si": 0.0, "Hf": 0.04, "Y": 0.0, "Ca": 0.0}, "lowest_empty_state_shares": {"O": 0.51, "Si": 0.02, "Hf": 0.06, "Y": 0.23, "Ca": 0.18}, "threshold_shift_V": -0.749, "largest_force_left_eV_per_angstrom": 0.068, "dopants": {"Ca": {"effective_coordination_number": 4.65, "oxygen_bond_angstrom": 2.331, "share_of_its_oxygens_on_Si": 0.44, "share_of_its_oxygens_on_Hf": 0.56}, "Y": {"effective_coordination_number": 4.36, "oxygen_bond_angstrom": 2.221, "share_of_its_oxygens_on_Si": 0.65, "share_of_its_oxygens_on_Hf": 0.35}}, "Si_O_Si_bridges": 43, "oxygens_on_one_Si": 10, "O_O_bonds": 0}, "structure_from_the_learned_potentials": {"cell_angstrom": [10.5, 10.5, 29.0], "elements": "O O O O O Si Si O Si Si Si Si O O O O O O Si O O O Si O Si Si O Si Si O O O O O O Si O O O O Si O O O O Si Si Si O O O Si Si Si O O O O O O O Si O O O Si O O Si Si O O Hf Hf O Hf Hf O Hf O O O O O Hf O O O O Hf O O Hf Hf Hf Hf Hf O Hf O O Hf Hf O O O O O O O O Hf O O Hf O Hf O O O O O Hf O O Hf O O O O O Hf O O O O Hf O Hf O O O Hf O Y O O O Y Y O O O O Ca Y Ca O Ca O O Ca", "tags": "111000101010110100111100010011000101110011101011010100111101110001110000212121122211121111122121111122212111222222222221211111122122211121121222111111111111111111", "positions_angstrom": [[7.26, 0.708, 9.671], [1.243, 7.905, 9.759], [8.081, 6.255, 12.986], [3.056, 2.138, 5.35], [9.836, 2.84, 7.643], [6.588, 8.017, 8.599], [9.285, 5.462, 12.23], [6.633, 6.939, 7.395], [2.798, 8.24, 9.401], [5.746, 5.693, 6.907], [7.849, 3.053, 12.947], [9.728, 3.36, 6.088], [9.142, 9.689, 10.612], [4.21, 10.427, 13.526], [7.892, 8.933, 8.445], [2.498, 0.601, 11.402], [4.562, 0.267, 6.517], [6.863, 2.815, 7.583], [5.148, 7.623, 11.334], [1.348, 2.935, 11.839], [7.168, 1.832, 12.067], [6.239, 7.44, 10.105], [1.737, 2.535, 6.184], [1.404, 1.349, 7.26], [3.181, 6.99, 6.763], [0.72, 6.359, 10.041], [0.522, 5.616, 8.592], [4.098, 9.515, 7.384], [9.688, 9.771, 12.127], [1.426, 9.703, 14.499], [2.936, 9.624, 8.535], [5.341, 8.984, 8.273], [10.031, 4.957, 6.213], [0.212, 8.557, 12.436], [1.696, 6.51, 6.362], [1.134, 1.452, 11.23], [3.788, 8.295, 10.701], [4.465, 6.191, 11.982], [3.284, 7.019, 8.397], [5.412, 4.876, 8.269], [3.846, 0.849, 12.299], [0.586, 1.603, 9.742], [6.648, 3.854, 13.706], [1.871, 3.975, 6.952], [3.656, 2.379, 12.932], [6.883, 3.196, 5.988], [2.818, 6.09, 12.325], [2.263, 3.235, 13.136], [3.531, 8.483, 6.261], [2.813, 4.768, 13.299], [0.426, 2.668, 5.228], [1.094, 8.27, 13.794], [5.512, 3.273, 8.383], [0.095, 1.511, 8.215], [9.823, 6.178, 10.83], [0.064, 5.191, 13.145], [1.976, 5.808, 10.974], [8.734, 9.995, 13.396], [6.562, 4.777, 5.858], [5.703, 2.822, 9.922], [0.036, 0.718, 12.186], [8.465, 10.21, 9.231], [9.449, 0.382, 8.117], [4.343, 6.039, 6.183], [8.344, 2.953, 5.38], [6.333, 1.54, 10.697], [8.628, 3.976, 11.869], [5.855, 8.122, 12.688], [0.892, 5.282, 7.053], [4.426, 1.811, 6.141], [4.299, 2.592, 7.564], [5.72, 2.302, 5.293], [7.384, 1.819, 23.342], [0.342, 2.845, 19.646], [2.132, 0.675, 23.762], [0.378, 8.08, 19.64], [3.884, 1.825, 23.342], [3.842, 9.574, 18.038], [5.889, 0.034, 17.996], [2.129, 5.929, 23.77], [0.381, 3.078, 21.763], [9.132, 8.368, 23.711], [5.686, 9.453, 19.972], [7.372, 6.649, 17.99], [3.9, 2.91, 19.733], [5.636, 0.675, 23.765], [3.881, 4.052, 18.102], [2.998, 1.397, 16.918], [0.455, 9.393, 18.08], [7.317, 2.754, 19.612], [8.73, 2.447, 14.178], [0.379, 5.604, 21.955], [3.879, 7.079, 23.339], [2.057, 0.291, 18.399], [9.132, 9.736, 22.233], [5.623, 5.504, 18.204], [7.366, 8.016, 19.629], [5.624, 6.924, 19.793], [9.098, 5.417, 18.358], [9.179, 9.496, 20.061], [9.129, 5.927, 23.772], [0.381, 1.822, 23.342], [5.633, 9.74, 22.236], [2.243, 1.723, 19.784], [5.631, 5.931, 23.769], [9.136, 6.943, 19.82], [7.542, 9.313, 18.049], [5.616, 4.195, 20.082], [7.384, 0.354, 21.944], [5.631, 3.117, 23.716], [9.132, 3.113, 23.725], [2.131, 9.742, 22.233], [2.128, 8.37, 23.705], [0.381, 8.33, 21.752], [7.382, 7.076, 23.342], [0.381, 0.357, 21.947], [9.131, 4.486, 22.25], [7.391, 3.076, 21.763], [5.628, 8.371, 23.711], [2.114, 7.008, 19.809], [3.882, 8.331, 21.753], [2.213, 5.058, 16.353], [2.082, 5.522, 18.361], [5.411, 1.661, 19.306], [0.308, 6.714, 17.94], [9.176, 0.28, 18.339], [2.145, 4.266, 20.088], [7.386, 8.326, 21.755], [3.88, 5.603, 21.956], [5.078, 0.681, 11.235], [3.885, 0.357, 21.949], [5.632, 4.491, 22.247], [2.133, 3.116, 23.717], [7.473, 1.434, 17.936], [9.085, 4.202, 20.087], [0.359, 4.201, 18.201], [0.38, 7.078, 23.339], [3.874, 6.66, 18.044], [3.908, 8.121, 19.563], [9.13, 0.67, 23.763], [9.085, 1.717, 19.868], [7.383, 5.603, 21.955], [2.129, 4.489, 22.246], [3.883, 3.079, 21.76], [10.268, 0.883, 14.638], [9.338, 0.004, 16.28], [1.571, 2.842, 14.549], [0.33, 7.387, 14.91], [3.509, 3.453, 16.046], [6.177, 5.933, 13.787], [9.014, 5.15, 16.29], [7.33, 4.103, 18.154], [5.534, 4.957, 16.061], [5.714, 10.464, 16.032], [6.465, 10.121, 13.8], [0.364, 5.187, 15.226], [9.533, 8.23, 16.479], [0.362, 1.452, 18.113], [3.532, 10.071, 15.59], [2.148, 9.515, 20.092], [2.385, 7.374, 13.227], [7.477, 3.5, 15.98]]}, "structure_after_r2SCAN": {"cell_angstrom": [10.5, 10.5, 29.0], "elements": "O O O O O Si Si O Si Si Si Si O O O O O O Si O O O Si O Si Si O Si Si O O O O O O Si O O O O Si O O O O Si Si Si O O O Si Si Si O O O O O O O Si O O O Si O O Si Si O O Hf Hf O Hf Hf O Hf O O O O O Hf O O O O Hf O O Hf Hf Hf Hf Hf O Hf O O Hf Hf O O O O O O O O Hf O O Hf O Hf O O O O O Hf O O Hf O O O O O Hf O O O O Hf O Hf O O O Hf O Y O O O Y Y O O O O Ca Y Ca O Ca O O Ca", "tags": "111000101010110100111100010011000101110011101011010100111101110001110000212121122211121111122121111122212111222222222221211111122122211121121222111111111111111111", "positions_angstrom": [[7.251, 0.722, 9.591], [1.253, 7.923, 9.728], [8.172, 6.243, 12.936], [3.056, 2.138, 5.35], [9.836, 2.84, 7.643], [6.588, 8.017, 8.599], [9.318, 5.446, 12.123], [6.633, 6.939, 7.395], [2.81, 8.245, 9.395], [5.746, 5.693, 6.907], [7.857, 3.088, 12.794], [9.728, 3.36, 6.088], [9.138, 9.714, 10.581], [4.22, 10.276, 13.318], [7.892, 8.933, 8.445], [2.506, 0.552, 11.266], [4.562, 0.267, 6.517], [6.863, 2.815, 7.583], [5.164, 7.616, 11.3], [1.413, 2.93, 11.699], [7.204, 1.8, 11.988], [6.255, 7.423, 10.085], [1.737, 2.535, 6.184], [1.404, 1.349, 7.26], [3.181, 6.99, 6.763], [0.743, 6.383, 10.013], [0.522, 5.616, 8.592], [4.098, 9.515, 7.384], [9.736, 9.761, 12.07], [1.435, 9.705, 14.396], [2.936, 9.624, 8.535], [5.341, 8.984, 8.273], [10.031, 4.957, 6.213], [0.326, 8.591, 12.273], [1.696, 6.51, 6.362], [1.163, 1.434, 11.164], [3.809, 8.306, 10.684], [4.504, 6.175, 11.9], [3.284, 7.019, 8.397], [5.412, 4.876, 8.269], [3.848, 0.777, 12.169], [0.563, 1.608, 9.719], [6.635, 3.852, 13.541], [1.871, 3.975, 6.952], [3.636, 2.274, 12.876], [6.883, 3.196, 5.988], [2.871, 6.068, 12.25], [2.284, 3.214, 13.013], [3.531, 8.483, 6.261], [2.909, 4.714, 13.182], [0.426, 2.668, 5.228], [1.152, 8.274, 13.653], [5.512, 3.273, 8.383], [0.095, 1.511, 8.215], [9.833, 6.239, 10.772], [0.119, 5.083, 12.974], [2.007, 5.806, 10.912], [8.799, 9.929, 13.347], [6.562, 4.777, 5.858], [5.708, 2.852, 9.924], [0.066, 0.728, 12.136], [8.46, 10.215, 9.206], [9.449, 0.382, 8.117], [4.343, 6.039, 6.183], [8.344, 2.953, 5.38], [6.345, 1.541, 10.63], [8.604, 4.003, 11.686], [5.898, 8.104, 12.64], [0.892, 5.282, 7.053], [4.426, 1.811, 6.141], [4.299, 2.592, 7.564], [5.72, 2.302, 5.293], [7.373, 2.053, 22.966], [0.331, 3.085, 19.259], [2.12, 0.91, 23.385], [0.358, 8.29, 19.274], [3.872, 2.06, 22.966], [3.832, 9.78, 17.711], [5.871, 0.257, 17.695], [2.117, 6.163, 23.393], [0.369, 3.313, 21.387], [9.12, 8.603, 23.335], [5.67, 9.677, 19.615], [7.342, 6.876, 17.627], [3.87, 3.118, 19.371], [5.624, 0.909, 23.389], [3.882, 4.288, 17.768], [3.085, 1.619, 16.663], [0.446, 9.612, 17.726], [7.291, 2.967, 19.28], [8.795, 2.546, 14.006], [0.367, 5.838, 21.579], [3.867, 7.313, 22.963], [2.044, 0.515, 18.071], [9.12, 9.971, 21.857], [5.605, 5.717, 17.9], [7.35, 8.235, 19.272], [5.607, 7.144, 19.454], [9.058, 5.637, 18.005], [9.175, 9.72, 19.704], [9.117, 6.161, 23.396], [0.369, 2.056, 22.966], [5.621, 9.974, 21.86], [2.211, 1.944, 19.449], [5.619, 6.165, 23.393], [9.109, 7.172, 19.461], [7.523, 9.546, 17.722], [5.579, 4.423, 19.73], [7.372, 0.588, 21.568], [5.619, 3.352, 23.34], [9.12, 3.348, 23.349], [2.119, 9.977, 21.857], [2.116, 8.604, 23.329], [0.369, 8.564, 21.376], [7.37, 7.31, 22.965], [0.369, 0.591, 21.571], [9.119, 4.72, 21.874], [7.379, 3.311, 21.387], [5.616, 8.606, 23.335], [2.101, 7.23, 19.44], [3.87, 8.565, 21.377], [2.253, 5.272, 16.006], [2.078, 5.75, 17.991], [5.406, 1.888, 18.993], [0.279, 6.912, 17.591], [9.159, 0.493, 18.012], [2.113, 4.489, 19.7], [7.374, 8.56, 21.379], [3.869, 5.838, 21.58], [5.092, 0.665, 11.119], [3.873, 0.591, 21.573], [5.62, 4.726, 21.871], [2.121, 3.351, 23.341], [7.446, 1.674, 17.578], [9.106, 4.434, 19.713], [0.345, 4.402, 17.76], [0.368, 7.312, 22.963], [3.868, 6.889, 17.685], [3.886, 8.333, 19.211], [9.118, 0.905, 23.387], [9.077, 1.955, 19.498], [7.372, 5.837, 21.579], [2.117, 4.724, 21.87], [3.871, 3.313, 21.384], [10.364, 1.053, 14.476], [9.277, 0.204, 15.994], [1.548, 2.87, 14.409], [0.306, 7.373, 14.671], [3.567, 3.67, 15.725], [6.248, 5.964, 13.73], [8.894, 5.244, 15.986], [7.288, 4.327, 17.86], [5.529, 5.108, 15.77], [5.72, 10.636, 15.742], [6.517, 10.15, 13.63], [0.306, 5.188, 15.065], [9.549, 8.468, 16.086], [0.359, 1.672, 17.73], [3.542, 10.18, 15.377], [2.136, 9.735, 19.728], [2.448, 7.354, 13.147], [7.46, 3.487, 15.779]]}, "run_times": ["melt and quench of 2 cells with the learned potential PET-MAD, 64 runs (162 atoms): 2,284 to 5,014 s each on 4 vCPUs (AMD EPYC, Intel Xeon).", "r²SCAN relaxation, 128 runs (162 atoms): 101 to 951 s each on 16 vCPUs (AMD EPYC, Intel Xeon).", "HSE06 single point, 4 runs (162 atoms): 421 to 576 s each on 16 vCPUs (AMD EPYC)."]}